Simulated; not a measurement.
{"formula": "AgInS2", "space_group": "I-42d", "property": "surface energy and band edges", "of": {"face": "(1 0 1)", "terminations": ["S, with In at 0.59 Å beneath it as cut", "Ag, with S at 0.65 Å beneath it as cut"]}, "method": {"name": "r²SCAN on a slab, with HSE06 for the band edges that are marked so", "program": "dft", "known_error": "In our tests on ten faces, ionisation energies were on average 0.4 eV off in HSE06 and 0.8 in r²SCAN, and up to 1.1 and 1.7 too low (MgO), and seven faces' affinities 0.3 and 0.4 eV off on average, and up to 0.9 and 1.2; the surface energy is untested."}, "notes": ["The cut breaks 8.0 Ag–S (2.56 Å) and 2.7 In–S (2.48 Å) bonds per nm², for the two new faces together.", "The slab's two sides differ, so its energy and stress are their means, and any pair of numbers is in the order of the terminations.", "The slab is bare and stoichiometric. A learned potential (PET-OMat) chose its cut and starting positions, from which r²SCAN relaxed it, with its middle held. A reconstruction may have been missed.", "The remaining notes are on the crystal's structure and ground state.", "r²SCAN puts Cu's and Ag's filled d levels too high, so such a compound's gap is typically 0.6 to 1.1 eV too narrow, and can close."], "caution": "Some of these results are doubtful; see the notes after them.", "structure": {"cell": {"a": 5.898, "c": 11.327}, "sites": [["Ag", "4a", 0, 0, 0], ["In", "4b", 0, 0, 0.5], ["S", "8d", 0.2619, 0.25, 0.125]], "relaxed_in": "r²SCAN", "starting_structure": "a measured one from the Crystallography Open Database", "slab": {"atoms": 32, "thickness_A": 20.9, "surface_cell": {"a": 5.9, "b": 7.03, "gamma": 114.8}}}, "values": {"mean_surface_energy_J_per_m2": 0.43, "ionisation_energy_eV": [5.97, 5.82], "electron_affinity_eV": [5.15, 5.0], "ionisation_energy_hse06_eV": [6.43, 6.26], "electron_affinity_hse06_eV": [4.96, 4.79], "mean_tensile_surface_stress_averaged_over_directions_N_per_m": -0.1, "outer_atoms_move_out_from_slab_middle_A": [{"S": -0.08}, {"Ag": -0.92}]}, "ground_state": {"method": "r²SCAN", "program": "dft", "energy_above_hull_meV_per_atom": 0, "magnetic_order": "none"}, "notes_on_the_results": {"notes": ["Relaxing moves Ag atoms by up to 1.1 Å, so the values are of a face that has rearranged, and may no longer end as it was cut."]}, "run_times": {"this_property": ["The learned potential PET-OMat, first guess at the structure, which DFT may not use (8 atoms): 8 s on 4 vCPUs (Intel Xeon).", "The learned potential PET-OMat, screening and relaxations of candidate slabs, 3 runs (at most 128 atoms): from 27 s (1 face) to 6.4 min (13 faces) on 16 vCPUs, summing to 7.7 min.", "r²SCAN single point, 6 runs (cell with vacuum): from 18 s (24 atoms, 20 k-points) to 3.4 min (72 atoms, 10 k-points) on 16 vCPUs, summing to 7.2 min.", "r²SCAN single point, 7 runs: from 22 s (8 atoms, 144 k-points) to 4.2 min (48 atoms, 3 k-points, cell with vacuum) on 4 vCPUs, summing to 8.7 min.", "r²SCAN relaxation in a fixed cell, 6 runs (cell with vacuum): from 57 s (24 atoms, 16 k-points, 3 steps) to 9.3 min (72 atoms, 8 k-points, 5 steps) on 16 vCPUs (AMD EPYC), summing to 21 min.", "r²SCAN single point with band energies, 3 runs (cell with vacuum): from 87 s (32 atoms, 20 k-points, bands at 29 k-points) to 7.4 min (72 atoms, 10 k-points, bands at 18 k-points) on 16 vCPUs (AMD EPYC), summing to 11 min.", "r²SCAN single point with band energies, 2 runs (8 atoms, bands at 1 k-point): 23 s (75 k-points) and 28 s (5×5×5 k-mesh) on 4 vCPUs (Intel Xeon).", "HSE06 single point, 4 runs: from 20 s (8 atoms, 75 k-points) to 23 min (48 atoms, 3 k-points, cell with vacuum) on 16 vCPUs (AMD EPYC), summing to 32 min.", "Together these used 22 vCPU-hours.", "These runs were for 3 cuts of its faces together."]}}